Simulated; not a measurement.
{"property": "adsorption energy", "adsorbate": "RuCpEt(CO)2", "adsorbate_name": "dicarbonyl(cyclopentadienyl)(ethyl)ruthenium", "adsorbate_formula": "C9H10O2Ru", "surface": "Mo(110), with half a layer of O in threefold hollows (2×1)", "series": ["Adsorption of compounds of Ru on Mo(110), with half a layer of O in threefold hollows (2×1), changing the ligands", "Adsorption of RuCpEt(CO)2 on metals with adsorbed O, changing the metal, with its usual cover of O", "Adsorption of RuCpEt(CO)2 on the metals, nitrides and oxides that meet in selective deposition, changing the surface"], "definition": "The energy of the slab with one adsorbate, less those of the relaxed clean slab and the free adsorbate, so that a negative one means binding. It has no zero-point, thermal or spin–orbit term.", "method": "Plane-wave PAW DFT, with a dipole correction and Gaussian smearing of 0.2 eV, extrapolated to none. r²SCAN+rVV10 relaxed the slabs at a cutoff of 570 eV with a Γ-centred 3×3 mesh. rev-vdW-DF2 and vdW-DF2 each relaxed the lowest structure and its references again, with no search of its own (so a looser form may be lower in it) and with the slab scaled to its own lattice, at 510 eV (570 for vdW-DF2). The free adsorbate is in a box, at Γ with 0.01 eV of smearing, relaxed from a conformer that the learned potential OrbMol chose. The DFT code's cutoffs are the middle of a smooth edge, and its single points have its search for lower electronic states. The slab's runs have no spin, and that with the adsorbate was tested for a magnetic state.", "slab": "The slab was cut from the bulk crystal, with 4 atomic layers. The lowest 2 are held at the bulk's places. Its cell has 64 Mo and 8 O, and one adsorbate on one side, which is 0.89 per nm².", "search": "The learned potential PET-MAD with D3 and another learned potential proposed poses from 240 starts and 48 further moves. DFT took a few steps in 14 trials, and went on to relax 3. The search was for the whole molecule, and didn't look for its reactions, whose products may lie much lower. A further search with PET-MAD, from 80 more starts, let the molecule's ligands slip on its metal, and DFT's trials include its best whole poses. Starts were put in contact, so a barrier may lie between the gas and a structure here.", "known_errors": "This sort of face wasn't checked against measurements. On others r²SCAN+rVV10 mostly bound small adsorbates too strongly, with mean errors of 23% for atoms, radicals and CO on bare metals, 31% for other molecules there and 41% on bare conducting compounds. Against the RPA on its own structures, on Cu, Ru, Mo and TiN, r²SCAN+rVV10 bound molecules more strongly by 0.42 eV on average (44%, in 38 cases), and atoms and radicals by 0.45 eV (12%, in 17). rev-vdW-DF2 did so by 21% and 13%. In 70 random cases, two searches that were at least as thorough as this one differed by over 0.05 eV in five (by up to 1.2 eV, or about 50%), and in a sixth only one of them found a minimum with the molecule whole. So a lower structure is missed in a few per cent or more. In 25 cases, 1.3 to 2 times the area moved the energy by 0.02 eV on average (1%), and 0.19 at most. On ten metallic faces two more held layers moved CO's and O's energies by 0.06 eV on average (2%), and by 0.13 at most.", "notes": ["The pattern of O is borrowed from W(110)."], "adsorption_energy_eV": {"r²SCAN+rVV10": -1.51, "rev-vdW-DF2": -1.18, "vdW-DF2": -0.09}, "agreement": "The 3 functionals agree on the sign. They span 1.42 eV, or 94% of r²SCAN+rVV10's value.", "in_r²SCAN+rVV10": {"geometry": {"about": "A bond here is a distance within 0.4 Å of the sum of two covalent radii, or 0.3 Å with H.", "binding": "1 of its C is bonded to 2 Mo of the surface; 1 of its O is bonded to 2 Mo of the surface; 1 of its C is bonded to 3 Mo of the surface; 1 of its O is bonded to 1 Mo of the surface.", "bonds_to_the_surface": {"adsorbate C (which had bonds to 1 O and 1 Ru) to surface Mo (which had 1 O among its neighbours)": {"ang": [2.26, 2.3, 2.34, 2.43], "bond_index_ICOBI": [0.46, 0.42, 0.25, 0.19]}, "adsorbate O (which had bonds to 1 C) to surface Mo (which had 1 O among its neighbours)": {"ang": [2.18, 2.2], "bond_index_ICOBI": [0.29, 0.29]}, "adsorbate O (which had bonds to 1 C) to surface Mo (which had 2 O among its neighbours)": {"ang": [2.33], "bond_index_ICOBI": [0.21]}, "adsorbate C (which had bonds to 1 O and 1 Ru) to surface Mo (which had 2 O among its neighbours)": {"ang": [2.52], "bond_index_ICOBI": [0.2]}}, "height_of_its_lowest_C_over_the_outermost_O_ang": 0.62, "its_most_changed_bonds_free_and_adsorbed_ang": {"C–O": [[1.152, 1.286], [1.152, 1.235]], "Ru–C": [[1.847, 1.905], [2.298, 2.338], [1.847, 1.886], [2.291, 2.315]]}, "largest_move_in_the_slab_but_for_H_ang": {"Mo": 0.33}, "shortest_distance_to_its_periodic_images_ang": 4.71}, "parts_of_the_energy_eV": {"straining_the_slab": 0.87, "straining_the_adsorbate": 2.6, "between_its_periodic_images_without_the_slab": 0.01, "joining_the_two_in_those_shapes": -4.99}, "rVV10's_term_within_the_whole_eV": -1.03, "bader_charges_e": {"net_on_the_adsorbate's_atoms": -1.05, "at_its_closest_bonds_before_and_after": {"adsorbate O (which had bonds to 1 C)": [-1.2, -1.18], "surface Mo (which had 1 O among its neighbours)": [0.37, 0.8], "adsorbate C (which had bonds to 1 O and 1 Ru)": [0.98, 0.43], "surface Mo (which had 2 O among its neighbours)": [0.62, 0.76]}}, "dipole_of_the_free_adsorbate_debye": 3.34, "work_function_clean_and_covered_eV": [5.17, 4.14], "d_band_centre_of_the_clean_site_from_the_fermi_level_eV": {"Mo": -0.37}, "other_relaxed_structures": [{"binding": "Its H is near enough to the surface's Mo for a long or partial bond.", "closest_bonds": ["adsorbate H (which had bonds to 1 C) to surface Mo (which had 1 O among its neighbours), 2.52 Å"], "energy_from_the_same_zero_eV": -1.02}], "structure": {"about": "In Å, from the slab's nearest atom, with z along the outward normal.", "cell_ang": [[10.891, 0.0, 0.0], [-3.63, 10.268, 0.0], [0.0, 0.0, 29.0]], "adsorbate": ["Ru -2.73 -1.13 1.80", "C -4.05 -2.81 2.67", "C -4.82 -1.61 2.63", "C -4.22 -0.67 3.50", "C -3.07 -1.30 4.08", "C -2.98 -2.62 3.59", "H -4.23 -3.70 2.09", "H -5.68 -1.43 2.00", "H -4.55 0.34 3.68", "H -2.39 -0.84 4.78", "H -2.21 -3.33 3.81", "C 0.06 -0.78 3.10", "C -1.10 0.06 2.62", "H 0.84 -0.13 3.52", "H 0.51 -1.33 2.27", "H -0.22 -1.50 3.87", "H -0.79 0.74 1.83", "H -1.55 0.65 3.42", "C -1.66 -2.38 0.82", "O -1.29 -3.54 1.01", "C -2.98 0.29 0.58", "O -3.58 1.42 0.65"], "nearest_atoms_of_the_slab": ["O 0.00 0.00 0.00", "Mo -2.49 1.70 -1.22", "Mo -0.69 -3.50 -1.11", "Mo -1.70 -0.92 -0.90", "Mo -5.09 1.58 -1.11", "O -5.74 -0.10 -0.04", "O -4.83 -2.73 -0.07", "Mo -4.27 -1.05 -1.13", "O -1.01 2.53 -0.03", "O 0.89 -2.58 -0.02", "O -3.83 -5.22 -0.04", "Mo -3.35 -3.60 -1.19", "O -6.55 2.51 -0.02", "Mo 0.34 1.57 -1.19", "Mo -3.40 4.26 -1.22", "O 1.63 -5.21 -0.04", "Mo 1.24 -0.99 -1.21", "Mo -2.39 -6.15 -1.16", "Mo -7.07 -0.89 -1.27"]}}, "as_the_other_functionals_relaxed_it": {"rev-vdW-DF2": {"lattice_longer_by_percent": 0.1, "bond_from_its_C_to_Mo_ang": 2.27}, "vdW-DF2": {"lattice_longer_by_percent": 2.7, "binding": "2 of its O are each bonded to 1 Mo of the surface; 2 of its C are each bonded to 2 Mo of the surface.", "bond_from_its_O_to_Mo_ang": 2.27}}, "orbital_levels_from_the_vacuum_eV": {"about": "An empty level within 1.2 eV of the vacuum is left out.", "r²SCAN+rVV10": {"free_adsorbate": {"highest_filled": -5.7, "lowest_empty": -1.58}}}, "runs_below": "They are those on the slab with its adsorbate, and any that ran out of memory. The references' had like inputs, and are left out with their warnings. The first steps were stopped after six on purpose, which the DFT code can call a failure.", "run_times": ["relaxations with a learned potential, and not DFT (94 atoms): 51 s on one shared H100.", "search for poses with the learned potential PET-MAD-S 1.6.0 and D3, 2 runs (94 atoms): 828 to 1,102 s each on 16 vCPUs (AMD EPYC).", "r²SCAN+rVV10 first steps from several poses in the DFT code, 4 runs (94 atoms): 1,154 to 2,800 s each on 8 vCPUs (AMD EPYC, Intel Xeon).", "r²SCAN+rVV10 relaxation, 5 runs (94 atoms): 928 to 4,215 s each on 8 vCPUs (AMD EPYC, Intel Xeon).", "r²SCAN+rVV10 single point, 2 runs (94 atoms): 335 to 1,371 s each on 16 vCPUs (AMD EPYC).", "run in the DFT code that needed more memory, 2 runs: 124 to 353 s each on 8 vCPUs (AMD EPYC).", "rev-vdW-DF2 relaxation (94 atoms): 563 s on 8 vCPUs (AMD EPYC).", "rev-vdW-DF2 single point (94 atoms): 87 s on 16 vCPUs (AMD EPYC).", "vdW-DF2 relaxation (94 atoms): 996 s on 16 vCPUs (AMD EPYC).", "vdW-DF2 single point (94 atoms): 98 s on 16 vCPUs (AMD EPYC)."]}